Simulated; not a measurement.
{"formula": "Ba4In2Te2Se5", "space_group": "P4/mbm", "property": "infrared spectrum", "method": {"name": "r²SCAN+rVV10, from the harmonic vibrations at Γ and the Born charges, with the response to a field in r²SCAN", "program": "dft", "known_error": "In our tests of r²SCAN on 200 measured infrared and Raman lines of 41 crystals, half of the frequencies were within 1.6% and nine in ten within 7%, soft ones worst, but no intensity was compared with a measurement."}, "notes": ["By symmetry, the optical modes are 6A1g + 3B1g + 5B2g + 9Eg, seen in Raman spectra alone; 6A2u + 12Eu, seen in infrared spectra alone; and 3A1u + 4A2g + 5B1u + B2u, seen in neither.", "Only a few kinds of bond are examined in naming a mode's motion, so it may also stretch others.", "The lines are at their harmonic, transverse frequencies. Stability away from Γ wasn't calculated. Intensities are areas, averaged over directions and for a mole of the formula as it's written. A relative one has the largest as 100, and is null where symmetry forbids the line. Brackets give the direction of the field that is absorbed. Only the main shares of the kinetic energy are given.", "The values leave out spin–orbit coupling.", "The remaining notes are on the crystal's structure and ground state.", "The gap in r²SCAN+rVV10 is typically 20 to 30% too narrow, by our tests.", "With spin–orbit coupling a gap in r²SCAN+rVV10 is usually too narrow, so it needn't be nearer the real one than the gap without."], "caution": "Some of these results are doubtful; see the notes after them.", "values": {"infrared_active_lines": 18, "strongest_line_cm-1": 98, "its_intensity_km_per_mol": 386, "total_intensity_km_per_mol": 2417, "highest_polar_longitudinal_frequency_cm-1": 239, "lines": [{"frequency_cm-1": 44, "symmetry": "Eg", "relative_intensity": null, "raman_active": true, "kinetic_energy": "Ba 51%, Se 27%, In 18%"}, {"frequency_cm-1": 45, "symmetry": "Eu (⊥ c)", "relative_intensity": 0, "raman_active": false, "kinetic_energy": "In 31%, Ba 29%, Te 26%"}, {"frequency_cm-1": 49, "symmetry": "Eg", "relative_intensity": null, "raman_active": true, "kinetic_energy": "In 38%, Te 35%, Se 17%"}, {"frequency_cm-1": 54, "symmetry": "B1g", "relative_intensity": null, "raman_active": true, "kinetic_energy": "Te 96%"}, {"frequency_cm-1": 56, "symmetry": "Eu (⊥ c)", "relative_intensity": 1, "raman_active": false, "kinetic_energy": "Te 53%, Se 19%"}, {"frequency_cm-1": 58, "symmetry": "A1u", "relative_intensity": null, "raman_active": false, "kinetic_energy": "Ba 89%"}, {"frequency_cm-1": 59, "symmetry": "B1u", "relative_intensity": null, "raman_active": false, "kinetic_energy": "Te 49%, In 33%"}, {"frequency_cm-1": 60, "symmetry": "Eg", "relative_intensity": null, "raman_active": true, "kinetic_energy": "Ba 75%, Se 17%"}, {"frequency_cm-1": 62, "symmetry": "A2u (∥ c)", "relative_intensity": 9, "raman_active": false, "kinetic_energy": "Ba 60%, Te 16%, In 16%"}, {"frequency_cm-1": 64, "symmetry": "Eu (⊥ c)", "relative_intensity": 17, "raman_active": false, "kinetic_energy": "Ba 51%, Se 22%, Te 18%"}, {"frequency_cm-1": 65, "symmetry": "A2g", "relative_intensity": null, "raman_active": false, "kinetic_energy": "Te 88%"}, {"frequency_cm-1": 67, "symmetry": "Eg", "relative_intensity": null, "raman_active": true, "kinetic_energy": "Ba 50%, In 22%, Se 18%"}, {"frequency_cm-1": 68, "symmetry": "Eu (⊥ c)", "relative_intensity": 2, "raman_active": false, "kinetic_energy": "Ba 80%"}, {"frequency_cm-1": 71, "symmetry": "A2g", "relative_intensity": null, "raman_active": false, "kinetic_energy": "Ba 88%"}, {"frequency_cm-1": 76, "symmetry": "Eu (⊥ c)", "relative_intensity": 2, "raman_active": false, "kinetic_energy": "Ba 46%, Se 27%"}, {"frequency_cm-1": 77, "symmetry": "B1g", "relative_intensity": null, "raman_active": true, "kinetic_energy": "Ba 97%"}, {"frequency_cm-1": 77, "symmetry": "B2g", "relative_intensity": null, "raman_active": true, "kinetic_energy": "Se 37%, In 30%, Te 24%"}, {"frequency_cm-1": 78, "symmetry": "B1u", "relative_intensity": null, "raman_active": false, "kinetic_energy": "Ba 84%"}, {"frequency_cm-1": 79, "symmetry": "A1g", "relative_intensity": null, "raman_active": true, "kinetic_energy": "Ba 80%, Se 20%"}, {"frequency_cm-1": 85, "symmetry": "Eg", "relative_intensity": null, "raman_active": true, "kinetic_energy": "Se 62%, Ba 34%"}, {"frequency_cm-1": 86, "symmetry": "Eu (⊥ c)", "relative_intensity": 34, "raman_active": false, "kinetic_energy": "Se 50%, Ba 46%"}, {"frequency_cm-1": 88, "symmetry": "A1g", "relative_intensity": null, "raman_active": true, "kinetic_energy": "In 29%, Ba 29%, Te 27%"}, {"frequency_cm-1": 89, "symmetry": "A1u", "relative_intensity": null, "raman_active": false, "kinetic_energy": "Se 100%"}, {"frequency_cm-1": 90, "symmetry": "B2u", "relative_intensity": null, "raman_active": false, "kinetic_energy": "Se 100%"}, {"frequency_cm-1": 93, "symmetry": "B1g", "relative_intensity": null, "raman_active": true, "kinetic_energy": "Se 94%"}, {"frequency_cm-1": 96, "symmetry": "A2u (∥ c)", "relative_intensity": 29, "raman_active": false, "kinetic_energy": "Ba 68%, Te 27%"}, {"frequency_cm-1": 98, "symmetry": "Eu (⊥ c)", "relative_intensity": 100, "raman_active": false, "kinetic_energy": "Se 55%, Ba 24%"}, {"frequency_cm-1": 101, "symmetry": "B1u", "relative_intensity": null, "raman_active": false, "kinetic_energy": "Se 89%"}, {"frequency_cm-1": 102, "symmetry": "Eg", "relative_intensity": null, "raman_active": true, "kinetic_energy": "Se 43%, Ba 41%, In 17%"}, {"frequency_cm-1": 103, "symmetry": "A2u (∥ c)", "relative_intensity": 37, "raman_active": false, "kinetic_energy": "Se 85%"}, {"frequency_cm-1": 103, "symmetry": "A1g", "relative_intensity": null, "raman_active": true, "kinetic_energy": "Ba 62%, Te 16%"}, {"frequency_cm-1": 104, "symmetry": "Eg", "relative_intensity": null, "raman_active": true, "kinetic_energy": "Se 47%, Ba 38%"}, {"frequency_cm-1": 105, "symmetry": "A2g", "relative_intensity": null, "raman_active": false, "kinetic_energy": "Se 73%, Ba 25%"}, {"frequency_cm-1": 108, "symmetry": "B2g", "relative_intensity": null, "raman_active": true, "kinetic_energy": "Se 78%"}, {"frequency_cm-1": 110, "symmetry": "Eu (⊥ c)", "relative_intensity": 62, "raman_active": false, "kinetic_energy": "Se 46%, Ba 38%"}, {"frequency_cm-1": 112, "symmetry": "A2g", "relative_intensity": null, "raman_active": false, "kinetic_energy": "Ba 81%, Se 18%"}, {"frequency_cm-1": 117, "symmetry": "A1g", "relative_intensity": null, "raman_active": true, "kinetic_energy": "Se 68%, Ba 24%"}, {"frequency_cm-1": 119, "symmetry": "B2g", "relative_intensity": null, "raman_active": true, "kinetic_energy": "Ba 78%, Te 19%"}, {"frequency_cm-1": 128, "symmetry": "A2u (∥ c)", "relative_intensity": 80, "raman_active": false, "kinetic_energy": "Se 81%"}, {"frequency_cm-1": 132, "symmetry": "Eu (⊥ c)", "relative_intensity": 30, "raman_active": false, "kinetic_energy": "Se 77%, Ba 18%"}, {"frequency_cm-1": 137, "symmetry": "A1u", "relative_intensity": null, "raman_active": false, "kinetic_energy": "Se 89%"}, {"frequency_cm-1": 138, "symmetry": "B1u", "relative_intensity": null, "raman_active": false, "kinetic_energy": "Te 44%, In 39%, Se 16%"}, {"frequency_cm-1": 138, "symmetry": "Eu (⊥ c)", "relative_intensity": 22, "raman_active": false, "kinetic_energy": "Se 86%"}, {"frequency_cm-1": 140, "symmetry": "Eg", "relative_intensity": null, "raman_active": true, "kinetic_energy": "In 51%, Te 47%"}, {"frequency_cm-1": 149, "symmetry": "A2u (∥ c)", "relative_intensity": 2, "raman_active": false, "kinetic_energy": "Te 31%, In 30%, Se 21%"}, {"frequency_cm-1": 157, "symmetry": "A1g", "relative_intensity": null, "raman_active": true, "kinetic_energy": "Te 47%, Se 27%, In 23%"}, {"frequency_cm-1": 162, "symmetry": "B2g", "relative_intensity": null, "raman_active": true, "kinetic_energy": "Te 48%, In 24%, Se 20%"}, {"frequency_cm-1": 175, "symmetry": "Eu (⊥ c)", "relative_intensity": 29, "raman_active": false, "kinetic_energy": "In 53%, Te 44%"}, {"frequency_cm-1": 216, "symmetry": "Eg", "relative_intensity": null, "raman_active": true, "kinetic_energy": "Se 67%, In 33%", "motion": "stretches In–Se"}, {"frequency_cm-1": 220, "symmetry": "B1u", "relative_intensity": null, "raman_active": false, "kinetic_energy": "Se 73%, In 26%", "motion": "stretches In–Se"}, {"frequency_cm-1": 221, "symmetry": "A2u (∥ c)", "relative_intensity": 92, "raman_active": false, "kinetic_energy": "Se 71%, In 28%", "motion": "stretches In–Se"}, {"frequency_cm-1": 222, "symmetry": "Eu (⊥ c)", "relative_intensity": 79, "raman_active": false, "kinetic_energy": "Se 67%, In 32%", "motion": "stretches In–Se"}, {"frequency_cm-1": 232, "symmetry": "B2g", "relative_intensity": null, "raman_active": true, "kinetic_energy": "Se 64%, In 34%", "motion": "stretches In–Se"}, {"frequency_cm-1": 241, "symmetry": "A1g", "relative_intensity": null, "raman_active": true, "kinetic_energy": "Se 59%, In 38%", "motion": "stretches In–Se"}]}, "structure": {"cell": {"a": 8.605, "c": 11.338}, "sites": [["Ba", "4e", 0, 0, 0.2867], ["Ba", "4g", 0.155, 0.655, 0], ["In", "4f", 0, 0.5, 0.345], ["Te", "4h", 0.1815, 0.6815, 0.5], ["Se", "2a", 0, 0, 0], ["Se", "8k", 0.3408, 0.8408, 0.1977]], "relaxed_in": "r²SCAN+rVV10", "starting_structure": "a calculated one from the Materials Project"}, "ground_state": {"method": "r²SCAN+rVV10", "program": "dft", "energy_above_hull_meV_per_atom": 0, "magnetic_order": "none"}, "notes_on_the_results": {"notes": ["The second strongest line, at 221 cm⁻¹, is 92% as strong as the strongest, so a small error could make them change places.", "The Born charges, as means over directions and each element's atoms, are 2.79 for Ba, 2.61 for In, −1.82 for Te and −2.55 for Se. A line's dipole needn't follow from the mean Born charges, since their principal values run from 1.90 to 3.22 for In and from −3.12 to −2.05 for Se.", "The remaining notes are on the crystal's structure and ground state.", "The ground state's band edges weren't searched for again with spin–orbit coupling, so its gap with that may be too wide."]}, "run_times": {"this_property": ["r²SCAN+rVV10 finite-difference Γ-point phonons with their ground state (26 atoms, 36 k-points): 14 s on one H100 GPU.", "r²SCAN DFPT permittivity and Born charges with their ground state (26 atoms, 36 k-points, further k-points of its own for the field's response): 73 s on 16 vCPUs (Intel Xeon).", "Together these used 19 vCPU-minutes and 14 s of an H100."]}}